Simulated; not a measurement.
{"material": "amorphous SiO₂/largely crystalline HfO₂ with an oxide layer of Sc, at 3.6×10¹⁴ cations/cm²", "family": "thinner and thicker dipole layers between amorphous silica and largely crystalline hafnia", "design": {"dopant": "Sc", "codopant": null, "share": 50, "cations": 4}, "added_cations_1e14_per_cm2": {"Sc": 3.63}, "method": "Learned potentials made this structure. NEP89 quenched the two films, and PET-MAD relaxed them, and then, with every mass set to 25 u, melted the middle of the stack at 5000 K, held it at 3200 K for 4.5 ps, cooled it to 1400 K in 9 ps and then to 100 K, and relaxed it. r²SCAN at 500 eV (PAW, Γ point, dipole correction) then relaxed it for up to 12 steps, towards 0.12 eV/Å. Atoms tagged 0 stayed where the potentials put them, and those tagged 2 moved as one body. The undoped stacks' and crystalline oxides' values were calculated beforehand in the DFT code, with the same PAW files. A threshold shift is the vacuum step of a blank, which is the same stack with a layer of HfO₂, less this stack's. The blank's layer has as many cations as this one. What HSE06 adds to the blank is taken from a blank with eight. No cell was tested for whether bonds still join the silica to the hafnia.", "check_against_measurements": "At this dose the method failed its check. With La, Al and Y, mean shifts from the blank were 0.165 V off, where predicting no shift gives 0.166, though the three came out in the measured order. From the stack with no layer, which wasn't the check's zero, they were 0.05 V off. The measured values were interpolated or scaled from other doses, and the other elements and quantities are unchecked at this one. Measured with Sc alone, in other stacks: −0.05 V for a whole film of its oxide, with fixed charge taken out (Adachi et al., ECS Transactions 11(4), 157, 2007).", "limits": "There is no silicon channel, gate metal or fixed charge, and the layer was put at the interface by hand. The potentials have no explicit long-range electrostatics. PET-MAD's energies favour large dipoles more than r²SCAN's do, so it probably exaggerates differences between layers. The slab's free faces can set its gap. The melt's height is fixed by an assumed volume for each oxide, which the added thickness mostly repeats.", "note": "This is one small glass. Its step scatters from glass to glass by 0.6 to 1.2 V, depending on the layer, so only the mean of many is a prediction. A state's shares are as the DFT code divides it among the atoms, and another division would give other shares.", "zero_of_the_shifts": "The blank only adds HfO₂ to HfO₂, which should shift nothing, yet its vacuum step lies 0.21 ± 0.05 V from that of the stack with no layer, for an unknown cause. So the zero of these shifts is unsure by about that much, and those from the blank were mostly more negative than the measured ones. This layer's mean shift is negative from the blank and positive from the stack with no layer, so the calculation doesn't show which way it moves a threshold.", "threshold_shift_of_all_cells_V": {"mean": -0.007, "standard_error": 0.067, "cells": 128, "mean_from_the_stack_with_no_layer": 0.206}, "r2SCAN": {"vacuum_step_hafnia_less_silica_eV": -1.543, "slab_gap_eV": 4.237, "highest_filled_state_shares": {"Si": 0.0, "O": 0.95, "Hf": 0.05, "Sc": 0.0}, "lowest_empty_state_shares": {"Si": 0.0, "O": 0.37, "Hf": 0.46, "Sc": 0.16}, "threshold_shift_V": 0.877, "largest_force_left_eV_per_angstrom": 0.093, "dopants": {"Sc": {"effective_coordination_number": 4.91, "oxygen_bond_angstrom": 2.061, "share_of_its_oxygens_on_Si": 0.18, "share_of_its_oxygens_on_Hf": 0.88}}, "Si_O_Si_bridges": 42, "oxygens_on_one_Si": 12, "O_O_bonds": 0}, "structure_from_the_learned_potentials": {"cell_angstrom": [10.5, 10.5, 28.0], "elements": "Si O Si O O O O O O Si O O Si O O O Si O O O Si O O O Si O O O O O Si O Si Si Si Si Si Si O O O O O Si Si O O O Si O O Si O Si Si O O Si O Si O O O O Si O O O O O Si O O O O Hf O O O O Hf O O Hf O Hf Hf O O O O O Hf O Hf O Hf O Hf Hf Hf O Hf O Hf O Hf O Hf O O Hf O O Hf O Hf O O O O O O Hf Hf Hf Hf O O O O Hf O O O O O O O O O Hf O O Sc Sc O O O O Sc Sc O O", "tags": "1101011001111011100000001111101011110001110010010010100110011011100100011222211212221212111121121112121222112221121122111211122112222222111122121111111111", "positions_angstrom": [[7.238, 6.292, 14.99], [9.188, 1.724, 16.878], [9.562, 9.841, 6.664], [0.419, 6.981, 12.027], [8.583, 8.67, 6.056], [8.289, 7.512, 15.185], [1.028, 1.654, 11.994], [3.155, 3.699, 8.22], [9.185, 4.072, 5.96], [3.776, 4.871, 11.567], [2.396, 10.443, 10.386], [0.244, 9.636, 11.679], [7.57, 8.154, 9.908], [2.905, 9.26, 7.952], [4.132, 8.469, 10.033], [5.264, 3.06, 9.916], [2.704, 9.067, 9.553], [1.441, 1.63, 7.655], [7.373, 2.01, 6.139], [2.531, 6.176, 7.669], [7.741, 3.559, 6.591], [5.068, 5.57, 7.949], [2.299, 7.861, 5.729], [6.284, 1.317, 8.411], [1.553, 0.126, 11.778], [1.163, 3.071, 9.906], [9.148, 8.031, 10.31], [5.328, 4.603, 11.926], [3.87, 8.138, 14.912], [8.574, 0.166, 7.681], [5.255, 8.386, 14.035], [7.752, 3.458, 8.246], [5.462, 8.405, 10.952], [6.722, 2.662, 9.255], [5.928, 3.122, 11.463], [5.862, 9.847, 18.303], [7.122, 0.737, 7.154], [2.515, 6.272, 6.052], [0.587, 4.054, 7.675], [2.434, 10.266, 13.067], [5.712, 2.042, 12.611], [3.512, 5.53, 10.101], [2.121, 0.061, 5.751], [1.067, 1.28, 6.086], [1.216, 5.801, 12.776], [4.037, 5.784, 5.575], [10.129, 0.573, 5.752], [1.396, 8.118, 9.886], [3.575, 5.255, 8.504], [0.416, 9.106, 7.176], [5.954, 6.899, 14.198], [7.108, 8.424, 6.755], [7.649, 4.813, 14.493], [5.492, 5.781, 6.389], [1.964, 9.177, 6.626], [6.075, 9.695, 14.445], [4.918, 8.491, 12.453], [1.657, 3.068, 8.391], [7.347, 8.009, 8.315], [1.453, 3.114, 11.477], [6.688, 9.45, 10.493], [6.373, 9.893, 6.596], [6.482, 7.123, 10.634], [0.701, 4.361, 12.223], [0.152, 8.181, 10.95], [0.985, 2.749, 5.377], [1.237, 5.369, 5.504], [7.425, 2.828, 10.755], [6.233, 7.219, 6.123], [6.572, 4.59, 6.063], [0.334, 4.105, 6.074], [6.964, 6.102, 16.628], [9.059, 9.654, 16.736], [2.399, 8.223, 20.802], [0.636, 3.29, 22.618], [4.148, 7.11, 21.089], [5.894, 5.703, 20.604], [2.532, 2.021, 17.077], [0.544, 9.991, 18.428], [7.652, 0.483, 22.554], [3.786, 8.081, 17.236], [4.144, 3.294, 22.616], [0.643, 0.481, 22.56], [4.142, 1.859, 21.091], [8.012, 1.742, 14.554], [0.648, 7.107, 21.096], [9.022, 5.247, 18.508], [7.64, 3.293, 22.613], [7.712, 1.771, 19.061], [7.239, 4.196, 18.381], [0.609, 4.789, 18.498], [3.026, 3.431, 11.698], [9.39, 4.442, 22.191], [0.504, 9.61, 15.084], [5.653, 5.732, 18.254], [2.386, 0.446, 20.606], [9.113, 0.4, 18.453], [4.226, 7.009, 18.962], [7.946, 3.348, 15.821], [2.39, 4.442, 22.191], [2.228, 0.362, 14.928], [5.892, 2.974, 20.796], [7.925, 7.965, 17.166], [4.141, 5.734, 22.557], [0.638, 1.856, 21.089], [4.154, 8.542, 22.618], [3.294, 5.996, 14.998], [2.37, 4.514, 16.496], [5.893, 4.444, 22.185], [7.648, 8.542, 22.615], [5.899, 8.226, 20.794], [2.444, 0.49, 18.457], [0.972, 1.999, 19.018], [9.391, 5.702, 20.61], [2.23, 3.578, 18.446], [0.723, 1.64, 14.875], [9.401, 9.695, 22.187], [9.402, 8.224, 20.802], [4.458, 4.086, 18.22], [4.005, 1.372, 14.915], [4.001, 1.842, 19.074], [0.653, 8.539, 22.623], [9.392, 4.503, 16.624], [5.908, 2.492, 18.383], [9.599, 0.633, 15.251], [7.643, 1.858, 21.085], [5.901, 9.692, 22.186], [4.121, 4.379, 14.476], [2.546, 9.772, 16.753], [5.896, 0.45, 20.604], [7.639, 5.735, 22.563], [7.648, 7.109, 21.09], [4.145, 0.483, 22.559], [2.389, 2.97, 20.806], [9.397, 0.449, 20.599], [2.384, 5.698, 20.607], [7.593, 6.783, 18.933], [6.038, 2.925, 16.286], [1.95, 7.195, 16.731], [5.875, 8.547, 17.216], [0.642, 5.731, 22.568], [2.4, 9.692, 22.191], [7.474, 9.57, 18.734], [9.39, 2.977, 20.797], [0.58, 8.723, 16.837], [0.658, 5.554, 16.481], [2.902, 5.906, 12.58], [9.79, 7.011, 17.548], [1.205, 5.914, 14.406], [4.476, 6.253, 16.608], [3.943, 3.114, 15.904], [5.924, 1.151, 14.303], [4.243, 9.646, 18.693], [5.887, 0.714, 17.464]]}, "structure_after_r2SCAN": {"cell_angstrom": [10.5, 10.5, 28.0], "elements": "Si O Si O O O O O O Si O O Si O O O Si O O O Si O O O Si O O O O O Si O Si Si Si Si Si Si O O O O O Si Si O O O Si O O Si O Si Si O O Si O Si O O O O Si O O O O O Si O O O O Hf O O O O Hf O O Hf O Hf Hf O O O O O Hf O Hf O Hf O Hf Hf Hf O Hf O Hf O Hf O Hf O O Hf O O Hf O Hf O O O O O O Hf Hf Hf Hf O O O O Hf O O O O O O O O O Hf O O Sc Sc O O O O Sc Sc O O", "tags": "1101011001111011100000001111101011110001110010010010100110011011100100011222211212221212111121121112121222112221121122111211122112222222111122121111111111", "positions_angstrom": [[7.319, 6.233, 14.93], [9.233, 1.651, 16.813], [9.562, 9.841, 6.664], [0.403, 6.884, 11.998], [8.583, 8.67, 6.056], [8.381, 7.44, 15.141], [1.061, 1.572, 11.96], [3.155, 3.699, 8.22], [9.185, 4.072, 5.96], [3.76, 4.834, 11.556], [2.459, 10.356, 10.407], [0.304, 9.545, 11.701], [7.59, 8.097, 9.905], [2.905, 9.26, 7.952], [4.158, 8.359, 9.955], [5.26, 3.076, 9.884], [2.729, 8.998, 9.541], [1.441, 1.63, 7.655], [7.373, 2.01, 6.139], [2.531, 6.176, 7.669], [7.741, 3.559, 6.591], [5.068, 5.57, 7.949], [2.299, 7.861, 5.729], [6.284, 1.317, 8.411], [1.603, 0.046, 11.782], [1.153, 3.046, 9.9], [9.166, 7.996, 10.306], [5.316, 4.589, 11.915], [3.908, 8.027, 14.857], [8.574, 0.166, 7.681], [5.271, 8.28, 13.958], [7.752, 3.458, 8.246], [5.464, 8.284, 10.904], [6.722, 2.66, 9.245], [5.911, 3.116, 11.436], [5.919, 9.787, 18.184], [7.122, 0.737, 7.154], [2.515, 6.272, 6.052], [0.587, 4.054, 7.675], [2.49, 10.23, 13.079], [5.674, 2.021, 12.561], [3.497, 5.513, 10.102], [2.121, 0.061, 5.751], [1.067, 1.28, 6.086], [1.193, 5.716, 12.772], [4.037, 5.784, 5.575], [10.129, 0.573, 5.752], [1.416, 8.054, 9.873], [3.575, 5.255, 8.504], [0.416, 9.106, 7.176], [6.048, 6.843, 14.135], [7.108, 8.424, 6.755], [7.725, 4.755, 14.42], [5.492, 5.781, 6.389], [1.964, 9.177, 6.626], [6.061, 9.622, 14.319], [4.872, 8.314, 12.388], [1.657, 3.068, 8.391], [7.347, 8.009, 8.315], [1.466, 3.044, 11.465], [6.686, 9.361, 10.519], [6.373, 9.893, 6.596], [6.509, 7.027, 10.578], [0.697, 4.264, 12.237], [0.175, 8.11, 10.942], [0.985, 2.749, 5.377], [1.237, 5.369, 5.504], [7.41, 2.813, 10.747], [6.233, 7.219, 6.123], [6.572, 4.59, 6.063], [0.334, 4.105, 6.074], [7.032, 6.032, 16.569], [9.115, 9.584, 16.696], [2.438, 8.186, 20.756], [0.675, 3.253, 22.571], [4.187, 7.072, 21.042], [5.933, 5.666, 20.557], [2.564, 1.945, 17.022], [0.592, 9.921, 18.386], [7.691, 0.446, 22.508], [3.839, 8.012, 17.182], [4.183, 3.257, 22.569], [0.682, 0.444, 22.514], [4.181, 1.822, 21.044], [8.024, 1.672, 14.504], [0.687, 7.07, 21.049], [9.043, 5.178, 18.479], [7.679, 3.255, 22.567], [7.757, 1.712, 19.009], [7.261, 4.141, 18.37], [0.633, 4.705, 18.468], [3.036, 3.381, 11.672], [9.429, 4.405, 22.144], [0.557, 9.575, 15.05], [5.687, 5.67, 18.2], [2.425, 0.409, 20.559], [9.165, 0.347, 18.396], [4.285, 6.967, 18.912], [7.986, 3.297, 15.747], [2.429, 4.404, 22.144], [2.263, 0.349, 14.924], [5.931, 2.937, 20.749], [7.984, 7.892, 17.113], [4.18, 5.696, 22.51], [0.677, 1.819, 21.042], [4.193, 8.505, 22.571], [3.274, 5.935, 14.981], [2.397, 4.454, 16.47], [5.932, 4.406, 22.138], [7.687, 8.505, 22.569], [5.938, 8.189, 20.747], [2.498, 0.429, 18.412], [1.016, 1.935, 18.974], [9.43, 5.665, 20.563], [2.264, 3.511, 18.395], [0.736, 1.598, 14.824], [9.44, 9.658, 22.14], [9.44, 8.187, 20.756], [4.482, 4.024, 18.182], [4.053, 1.338, 14.888], [4.044, 1.776, 19.022], [0.692, 8.502, 22.576], [9.41, 4.442, 16.596], [5.955, 2.428, 18.344], [9.627, 0.571, 15.185], [7.682, 1.821, 21.038], [5.94, 9.654, 22.139], [4.129, 4.34, 14.45], [2.596, 9.708, 16.711], [5.934, 0.412, 20.557], [7.678, 5.698, 22.516], [7.687, 7.072, 21.043], [4.184, 0.446, 22.512], [2.428, 2.933, 20.759], [9.436, 0.412, 20.552], [2.423, 5.661, 20.561], [7.625, 6.73, 18.876], [6.093, 2.91, 16.249], [1.998, 7.122, 16.676], [5.929, 8.498, 17.097], [0.681, 5.694, 22.521], [2.438, 9.655, 22.144], [7.508, 9.518, 18.664], [9.429, 2.94, 20.751], [0.627, 8.658, 16.79], [0.674, 5.483, 16.469], [2.872, 5.84, 12.577], [9.847, 6.944, 17.528], [1.17, 5.832, 14.397], [4.521, 6.185, 16.561], [4.002, 3.078, 15.878], [5.945, 1.082, 14.223], [4.317, 9.59, 18.616], [5.947, 0.674, 17.377]]}, "run_times": ["melt and quench of 2 cells with the learned potential PET-MAD, 64 runs (154 atoms): 1,883 to 4,346 s each on 4 vCPUs (AMD EPYC, Intel Xeon).", "r²SCAN relaxation, 128 runs (154 atoms): 101 to 874 s each on 16 vCPUs (AMD EPYC, Intel Xeon).", "HSE06 single point, 4 runs (154 atoms): 328 to 434 s each on 16 vCPUs (AMD EPYC)."]}